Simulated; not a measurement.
{"layers_of": "dmbd", "formula": "C6H10", "series": "Only the coverage changes.", "abbreviations": {"dmbd": "2,3-dimethylbutadiene, C6H10"}, "face": "Ru(10-15)", "about": "Part of a network of reactions for the thermal atomic layer deposition of Ru on itself. The slab was cut from the crystal at rev-vdW-DF2's lattice (a = 2.711, c = 4.276 Å), and is 7.2 Å thick, with its lowest 50% of atoms held. It has narrow (0001) terraces, between steps of both close-packed sorts. In rev-vdW-DF2's tests of this slab with Cl, CO and an adatom, a finer k-mesh than the energies' moved an energy of adsorption by up to 0.01 eV (0.6%), a wider cell (where the site was the same) by 0.01 eV (0.6%), and more held layers by 0.13 eV (7.0%), where the percentages are of those energies' mean size.", "method": "Plane-wave PAW DFT in our DFT code. rev-vdW-DF2 made the structures and vibrations, from starts that learned potentials proposed, and r²SCAN+rVV10, optB88-vdW and RPBE are single points on those structures. optB88-vdW is close kin to rev-vdW-DF2, so their agreement shows little. RPBE has no dispersion, so it binds large fragments too weakly, to the slab and to each other. A star marks what is adsorbed. Energies are electronic, with no zero-point energy unless they say so. PET-MAD ran with D3 dispersion. The slab is Ru80, with its lowest 40 atoms held, in a cell of 1.35 nm² by 27.5 Å, with a dipole correction. Its k-mesh is 2×2 shifted for structures and 3×3 for energies, which are extrapolated from a Gaussian smearing of 0.2 eV. Each energy had a search for lower electronic states. rev-vdW-DF2's also tested for a magnet, and the other methods have spin only where it found one. Each layer is the lowest that was found with every copy whole and touching the slab, and with no atom of the slab over about 1.8 Å from its site. It has to repeat with the cell, so an order that doesn't fit is missed. Copies may not come within bonding distance, of about 1.25 single bonds, except by metal, Si or B atoms, or as bare P. Nothing here tests a layer against breaking up, or against a compound of the film. The cell holds only a few copies, and some counts can't pack evenly in it. So where the binding jumps, and by how much, depends on the cell as well as on the ligand. ", "known_errors": ["Against 9 binding energies of H, O and small molecules on Ru, Rh and Ir, derived from measurements, the mean absolute error was 0.33 eV (29% of the mean size) in rev-vdW-DF2, 0.49 (43%) in r²SCAN+rVV10, 0.33 (29%) in optB88-vdW and 0.29 (25%) in RPBE. In rev-vdW-DF2, all of them were too strong. RPBE's error is mostly that of NH₃ and two alkanes, which it binds too weakly or not at all. In rev-vdW-DF2, 7 differences between them of over 0.2 eV (0.61 on average) were 25% off, and 100% had the right sign. So rev-vdW-DF2 missed our pass mark (0.2 eV and 25%, with differences under 50% off and 85% right in sign). Trends between faces are barely tested. No measured case had a halogen, a precursor or a large ligand, or was on Mo or a compound.", "Against the 7 densest layers seen in vacuum on Ru and Rh, the mean absolute error was 0.10 of a layer (17% of the mean size) in rev-vdW-DF2, 0.14 (23%) in r²SCAN+rVV10, 0.10 (17%) in optB88-vdW and 0.08 (14%) in RPBE. Ours end where one more molecule binds by under 30 kT, partly at assumed temperatures, and Cl's and Br's were 56% and 31% too dense in rev-vdW-DF2, though slow sticking may limit the measured ones. Against 2 measured falls of binding with coverage on Ru, the mean absolute error was 0.18 eV (41% of the mean size) in rev-vdW-DF2, 0.15 (34%) in r²SCAN+rVV10, 0.18 (40%) in optB88-vdW and 0.07 (16%) in RPBE. So rev-vdW-DF2 met our pass mark (20% in the layers, and 0.2 eV and 50% in the falls). No measured case was of a large ligand, or on Mo or a compound.", "For 42 random fragments and faces, a search twice as long from another seed differed by 0.010 eV a copy on average over 216 counts (4% of their mean change with coverage), and 0.24 at worst, where no atom of the slab had moved by over 0.8 Å. Where one had, it was 0.037 eV a copy on average over 69 counts (11% of their mean change with coverage), and 0.23 at worst.", "In 54 random cases with no spin in the narrower cells, VASP's r²SCAN+rVV10 gave the changes in a copy's mean energy with coverage within 0.011 eV of this program's on average (2.4% of their mean size), and 0.05 eV at worst."], "search": "At each count the learned potential PET-MAD began 64 to 96 relaxations, of ordered and random arrangements and of changes to the lowest. Another learned potential also ranked the lowest, with short anneals. DFT relaxed up to 5 of each count, and a lower one may exist.", "reaction": "dmbd(g) → dmbd*", "how_to_read": "A further copy's energy is the mean for those added since the row before. Structures have z from the clean slab's highest atom, and leave out H. Distances between copies leave out H.", "clean_face_in_rev-vdW-DF2": {"sides_Å": [[12.57, 0.0], [-1.17, 10.78]], "repeats_of_its_smallest_cell": 4, "work_function_eV": 4.87, "highest_atoms_Å": "Ru 11.09 9.38 -2.29; Ru 11.38 6.69 -2.30; Ru 11.67 3.99 -2.30; Ru 11.97 1.30 -2.30; Ru 3.05 8.51 -1.58; Ru 3.34 5.82 -1.58; Ru 3.63 3.12 -1.58; Ru 3.93 0.43 -1.58; Ru 9.04 7.80 -1.49; Ru 9.34 5.10 -1.49; Ru 9.63 2.41 -1.49; Ru 8.75 10.49 -1.49; Ru 0.99 6.92 -0.91; Ru 1.29 4.23 -0.91; Ru 1.58 1.53 -0.91; Ru 0.70 9.62 -0.91; Ru 6.67 8.90 -0.76; Ru 6.97 6.21 -0.76; Ru 7.26 3.52 -0.76; Ru 7.55 0.82 -0.76; Ru 11.30 8.04 -0.15; Ru 11.60 5.35 -0.15; Ru 11.89 2.65 -0.15; Ru 11.01 10.74 -0.15; Ru 4.74 7.33 0.00; Ru 5.03 4.64 0.00; Ru 5.32 1.94 0.00; Ru 4.44 10.03 0.00"}, "layers": [{"copies": 1, "per_nm²": 0.7, "each_further_copy_eV": {"rev-vdW-DF2": -3.17, "r²SCAN+rVV10": -3.59, "optB88-vdW": -3.1, "RPBE": -1.66, "range": "1.93 eV, 67% of their mean size (0.49 eV without RPBE)", "signs": "agree"}, "in_rev-vdW-DF2": {"copies_by_their_bonds": {"C to 1 Ru (×3); C to 2 Ru": 1}, "bonds_to_the_slab_Å": {"C–Ru": "2.13 to 2.48"}, "mean_bader_charge_e": -0.37, "work_function_eV": 4.37, "largest_move_of_a_slab_atom_Å": 0.06, "structure_Å": "C 11.94 2.55 2.06; C 11.51 1.17 1.95; C 10.03 0.92 2.17; C 12.46 0.06 2.01; C 11.97 -1.29 1.77; C 13.86 0.26 2.52"}}, {"copies": 2, "per_nm²": 1.5, "each_further_copy_eV": {"rev-vdW-DF2": -2.91, "r²SCAN+rVV10": -3.29, "optB88-vdW": -2.85, "RPBE": -1.35, "range": "1.94 eV, 75% of their mean size (0.44 eV without RPBE)", "signs": "agree"}, "mean_of_all_copies_eV": {"rev-vdW-DF2": -3.04, "r²SCAN+rVV10": -3.44, "optB88-vdW": -2.98, "RPBE": -1.51}, "in_rev-vdW-DF2": {"copies_by_their_bonds": {"C to 1 Ru (×2); C to 2 Ru (×2)": 2}, "bonds_to_the_slab_Å": {"C–Ru": "2.13 to 2.54"}, "to_the_nearest_other_copy_Å": "4.66", "mean_bader_charge_e": -0.42, "work_function_eV": 3.98, "largest_move_of_a_slab_atom_Å": 0.07, "structure_Å": "C 4.99 3.16 1.90; C 5.80 1.96 2.11; C 7.24 2.11 2.52; C 5.14 0.66 2.11; C 5.89 -0.58 2.19; C 3.66 0.55 2.43; C 11.42 7.95 2.06; C 10.97 6.58 1.96; C 9.49 6.35 2.20; C 11.89 5.45 2.00; C 11.38 4.11 1.77; C 13.31 5.63 2.50"}}, {"copies": 3, "per_nm²": 2.2, "each_further_copy_eV": {"rev-vdW-DF2": -1.64, "r²SCAN+rVV10": -1.99, "optB88-vdW": -1.56, "RPBE": 0.54, "range": "2.53 eV, 177% of their mean size (0.43 eV without RPBE)", "signs": "differ, but only by RPBE's"}, "mean_of_all_copies_eV": {"rev-vdW-DF2": -2.58, "r²SCAN+rVV10": -2.96, "optB88-vdW": -2.5, "RPBE": -0.83}, "in_rev-vdW-DF2": {"copies_by_their_bonds": {"C to 1 Ru (×4)": 1, "C to 1 Ru (×2); C to 2 Ru (×2)": 1, "C to 1 Ru (×2); C to 2 Ru (×2); H to 1 Ru (×2)": 1}, "bonds_to_the_slab_Å": {"C–Ru": "2.13 to 2.48", "H–Ru": "1.85 to 1.93"}, "to_the_nearest_other_copy_Å": "3.44 to 3.65", "mean_bader_charge_e": -0.44, "work_function_eV": 3.68, "largest_move_of_a_slab_atom_Å": 0.16, "structure_Å": "C 11.86 7.77 2.04; C 10.53 8.29 2.01; C 9.38 7.40 2.43; C 10.29 9.72 1.92; C 11.35 10.67 2.03; C 8.87 10.19 2.12; C 6.02 -0.65 2.18; C 5.21 0.54 2.10; C 3.74 0.37 2.44; C 5.81 1.88 2.11; C 4.98 3.06 1.93; C 7.24 2.06 2.54; C -2.03 3.88 1.24; C -1.15 3.31 2.24; C -1.76 2.60 3.41; C 0.22 3.56 2.08; C 0.68 4.73 1.26; C 1.25 2.99 3.01"}}, {"copies": 4, "per_nm²": 3.0, "each_further_copy_eV": {"rev-vdW-DF2": -1.49, "r²SCAN+rVV10": -1.75, "optB88-vdW": -1.37, "RPBE": 0.68, "range": "2.43 eV, 184% of their mean size (0.38 eV without RPBE)", "signs": "differ, but only by RPBE's"}, "mean_of_all_copies_eV": {"rev-vdW-DF2": -2.3, "r²SCAN+rVV10": -2.66, "optB88-vdW": -2.22, "RPBE": -0.45}, "in_rev-vdW-DF2": {"copies_by_their_bonds": {"C to 1 Ru (×2); C to 2 Ru (×2); H to 1 Ru": 2, "C to 1 Ru (×3); C to 2 Ru; H to 1 Ru": 2}, "bonds_to_the_slab_Å": {"C–Ru": "2.13 to 2.42", "H–Ru": "1.92 to 1.95"}, "to_the_nearest_other_copy_Å": "3.52 to 3.53", "mean_bader_charge_e": -0.52, "work_function_eV": 3.27, "largest_move_of_a_slab_atom_Å": 0.16, "structure_Å": "C -2.21 6.45 1.35; C -1.25 5.67 2.11; C -1.73 4.67 3.12; C 0.13 5.97 1.90; C 0.55 7.24 1.27; C 1.21 5.21 2.62; C -2.78 11.84 1.36; C -1.81 11.06 2.11; C -2.29 10.05 3.12; C -0.44 11.36 1.89; C -0.03 12.64 1.27; C 0.65 10.60 2.60; C 7.03 8.68 1.43; C 6.19 7.63 2.06; C 6.94 6.60 2.86; C 4.81 7.81 2.34; C 4.09 8.90 1.73; C 4.12 7.02 3.43; C 7.61 3.28 1.42; C 6.78 2.24 2.06; C 7.53 1.20 2.85; C 5.40 2.42 2.34; C 4.68 3.52 1.73; C 4.71 1.64 3.43"}}, {"copies": 5, "per_nm²": 3.7, "each_further_copy_eV": {"rev-vdW-DF2": 2.21, "r²SCAN+rVV10": 2.09, "optB88-vdW": 2.12, "RPBE": 4.0, "range": "1.91 eV, 73% of their mean size (0.12 eV without RPBE)", "signs": "agree"}, "mean_of_all_copies_eV": {"rev-vdW-DF2": -1.4, "r²SCAN+rVV10": -1.71, "optB88-vdW": -1.35, "RPBE": 0.44}, "in_rev-vdW-DF2": {"copies_by_their_bonds": {"C to 1 Ru (×3); C to 3 Ru; H to 1 Ru (×2)": 1, "C to 2 Ru; C to 3 Ru; H to 1 Ru (×3)": 1, "C to 1 Ru; H to 1 Ru": 1, "C to 1 Ru; C to 2 Ru; H to 1 Ru": 1, "C to 1 Ru (×4)": 1}, "bonds_to_the_slab_Å": {"C–Ru": "2.07 to 2.52", "H–Ru": "1.85 to 2.01"}, "to_the_nearest_other_copy_Å": "3.28 to 3.38", "mean_bader_charge_e": -0.49, "work_function_eV": 3.35, "largest_move_of_a_slab_atom_Å": 0.18, "structure_Å": "C 8.35 5.17 0.60; C 7.89 6.43 1.18; C 7.14 6.34 2.49; C 8.73 7.66 0.96; C 10.14 7.54 1.50; C 8.05 8.90 1.52; C 6.73 0.98 1.44; C 6.72 1.64 2.79; C 7.71 1.11 3.78; C 5.80 2.61 3.01; C 4.91 3.03 1.86; C 5.53 3.27 4.33; C -1.45 0.34 4.88; C -0.39 1.05 4.45; C 0.14 2.18 5.30; C 0.33 0.75 3.20; C -0.25 -0.02 2.21; C 1.70 1.31 3.02; C 10.43 2.69 1.50; C 10.66 3.80 2.47; C 9.63 4.02 3.54; C 11.85 4.49 2.44; C 12.81 4.08 1.40; C 12.26 5.49 3.50; C 2.81 9.89 1.56; C 3.53 8.72 1.99; C 4.35 8.92 3.26; C 3.08 7.36 1.67; C 1.66 7.20 1.19; C 3.41 6.30 2.71"}}], "denser_layers": "The search stopped once further copies bound over 3.5 eV more weakly than a lone one on PET-MAD. Beyond 4 in the cell further copies are unbound against dmbd(g) in every method, so those rows are forced packings. A real layer may saturate well before that.", "whether_the_methods_agree_on_further_copies": {"margin_eV": 0.05, "on_each_member's_sign": {"agree": 3, "disagree": 2}, "on_each_pair's_order": {"agree": 10, "disagree": 0}}, "run_times": ["a search for a fragment's layers with the learned potential PET-MAD (176 atoms): 3,718 s on 16 vCPUs (AMD EPYC).", "anneals by molecular dynamics, and relaxations with a learned potential, and not DFT, 5 runs (96 to 160 atoms): 112 to 127 s each on one shared H100.", "relaxations with a learned potential, and not DFT, 5 runs (96 to 160 atoms): 2 to 3 s each on one shared H100.", "rev-vdW-DF2 relaxation of a slab in our DFT code, 23 runs (80 to 160 atoms): 45 to 928 s each on 16 vCPUs (AMD EPYC, Intel Xeon).", "rev-vdW-DF2 single point on a slab in our DFT code, with a search for lower electronic states, 7 runs (80 to 160 atoms): 48 to 1,032 s each on 16 vCPUs (AMD EPYC).", "r²SCAN+rVV10 single point on a slab in our DFT code, with a search for lower electronic states, 6 runs (80 to 160 atoms): 315 to 508 s each on 16 vCPUs (AMD EPYC).", "optB88-vdW single point on a slab in our DFT code, with a search for lower electronic states, 6 runs (80 to 160 atoms): 48 to 220 s each on 16 vCPUs (AMD EPYC, Intel Xeon).", "RPBE single point on a slab in our DFT code, with a search for lower electronic states, 6 runs (80 to 160 atoms): 76 to 104 s each on 16 vCPUs (AMD EPYC)."]}